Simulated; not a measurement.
{"formula": "ZnNiHfO4", "space_group": "Imma", "property": "band gap", "method": {"name": "HSE06, without phonons or spin–orbit coupling, but for the values that name the coupling", "program": "dft", "known_error": "In our tests on 44 magnetic insulators of 3d metals, HSE06 missed the measured gap, mostly an edge of absorption, by 0.7 eV on average, and was usually too wide."}, "notes": ["Whether the gap is direct is judged in the zone of the magnetic cell, which is twice as large as the crystal's primitive cell and folds its bands.", "Excitations within a partly filled d shell can absorb light far below this gap.", "That is with the moments along c, and is only an estimate, since a magnet's band edges may be other states in the two methods.", "The remaining notes are on the crystal's structure and ground state.", "r²SCAN+U can choose the wrong magnetic order, or give one to a crystal that really has none."], "structure": {"cell": {"a": 5.993, "b": 6.284, "c": 8.55}, "sites": [["Zn", "4e", 0, 0.25, 0.6359], ["Ni", "4c", 0.25, 0.25, 0.25], ["Hf", "4a", 0, 0, 0], ["O", "8h", 0, 0.0179, 0.2414], ["O", "8i", 0.2306, 0.25, 0.0014]], "relaxed_in": "r²SCAN+U (U = 2.4 eV on Ni)", "starting_structure": "a calculated one from the Alexandria database"}, "values": {"band_gap_eV": 4.16, "gap_type": "direct", "least_direct_gap_eV": 4.16, "band_gap_with_spin_orbit_eV": 4.16, "sizes_of_the_largest_moments_within_atomic_spheres_μB": {"Ni": 1.71}}, "ground_state": {"method": "r²SCAN+U", "program": "dft", "energy_above_hull_meV_per_atom": 65, "band_gap_eV": 3.11, "band_gap_with_spin_orbit_eV": 3.11, "magnetic_order": "antiferromagnetic"}, "notes_on_the_results": {"notes": ["Spin–orbit coupling doesn't change the gap in r²SCAN+U on this structure, and so is taken not to change HSE06's."]}, "run_times": {"this_property": ["HSE06 single point with band energies (28 atoms, 24 k-points, bands at 2 k-points, spin-polarised): 1.7 min on 16 vCPUs (AMD EPYC)."]}}